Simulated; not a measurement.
{"formula": "Au4Zn2AlSn", "space_group": "R-3m", "property": "electric field gradients and quadrupole couplings", "method": {"name": "r²SCAN", "program": "dft", "known_error": "These runs use's own PAW data, which differ from the ground state's."}, "notes": ["The gradients are for atoms at rest. Vzz is the tensor's principal value of largest size. A coupling is the size of eQVzz/h, for the isotope's tabulated quadrupole moment Q (Stone, IAEA, INDC(NDS)-0833, 2021). A site's number counts its element's sites in the structure's order.", "Spin–orbit coupling is left out, which can move the gradients at and beside Au and Sn. In our tests it moved some heavy elements' by next to nothing, and Bi's in Bi₂Se₃ by over half."], "caution": "Some of these results are doubtful; see the notes after them.", "values": {"sites": {"Au1": {"Vzz_1e21_V_per_m2": 7.63, "asymmetry": 0.0, "Vzz_axis": "along c (towards a neighbouring Al)", "isotope": "197Au", "quadrupole_coupling_size_MHz": 101, "highest_NQR_line_MHz": 50.5}, "Au2": {"Vzz_1e21_V_per_m2": 6.45, "asymmetry": 0.0, "Vzz_axis": "along c (towards a neighbouring Zn)", "isotope": "197Au", "quadrupole_coupling_size_MHz": 85.4, "highest_NQR_line_MHz": 42.7}, "Zn": {"Vzz_1e21_V_per_m2": 5.0, "asymmetry": 0.0, "isotope": "67Zn", "quadrupole_coupling_size_MHz": 14.7, "highest_NQR_line_MHz": 4.42}, "Al": {"Vzz_1e21_V_per_m2": 1.14, "asymmetry": 0.0, "isotope": "27Al", "quadrupole_coupling_size_MHz": 4.02, "highest_NQR_line_MHz": 1.21}, "Sn": {"Vzz_1e21_V_per_m2": 11.9, "asymmetry": 0.0}}}, "structure": {"cell": {"a": 4.389, "c": 25.818}, "sites": [["Au", "6c", 0, 0, 0.1057], ["Au", "6c", 0, 0, 0.3676], ["Zn", "6c", 0, 0, 0.2569], ["Al", "3a", 0, 0, 0], ["Sn", "3b", 0, 0, 0.5]], "relaxed_in": "r²SCAN", "starting_structure": "a calculated one from the Alexandria database"}, "ground_state": {"method": "r²SCAN", "program": "dft", "energy_above_hull_meV_per_atom": 103, "magnetic_order": "none"}, "notes_on_the_results": {"notes": ["By Löwdin's projections in the DFT code, Au1's d orbitals hold 9.70 electrons, and dxy + dx²−y² − (dxz + dyz)/2 − dz² is +0.01, with z along the axis of Vzz; Au2's d orbitals hold 9.70 electrons, and dxy + dx²−y² − (dxz + dyz)/2 − dz² is −0.04, with z along the axis of Vzz. These counts move charge from anions to cations, so they compare only between sites with like neighbours, and to about 0.03 electron. A positive imbalance makes Vzz more positive, but uneven p orbitals, which aren't counted, often outweigh it.", "The gradient at Au1 and Au2 is less sure than the known error says. Those of linear gold(I) were 11 to 38% too small, and those of square-planar gold(III) up to 1.9 mm/s off, most of all where the measured one is near zero.", "At Zn, Al and Sn, a coarser mesh of k-points may change the gradient by up to a quarter, or by 0.04 × 10²¹ V/m² where it is small."]}, "run_times": {"this_property": ["r²SCAN single point with electric field gradients (8 atoms, 3,200 k-points): 2.2 min on 4 vCPUs (Intel Xeon).", "r²SCAN single point with electric field gradients on a coarser k-mesh as a check (8 atoms, 1,350 k-points): 48 s on 4 vCPUs (Intel Xeon).", "r²SCAN single point (8 atoms, 722 k-points): 42 s on 4 vCPUs (Intel Xeon).", "Together these used 15 vCPU-minutes."]}}